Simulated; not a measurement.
{"formula": "KBaPO4", "space_group": "Pnma", "property": "band gap under pressure", "method": {"name": "r²SCAN, from cells of slightly less and more volume with the shape and atoms relaxed, at 0 K", "program": "dft", "known_error": "In our tests of r²SCAN on nine mostly stiff crystals without moments, the gap's dE/d ln V was on average 1.0 eV from the measured one and its dE/dP 7 meV per GPa, though a soft crystal's error per GPa can be many times that."}, "notes": ["The remaining notes are on the crystal's structure and ground state.", "The gap in r²SCAN is typically 20 to 30% too narrow, by our tests."], "values": {"gap_slope_with_pressure_meV_per_GPa": 101, "gap_slope_with_log_volume_eV": -6.15, "least_direct_gap_slope_with_log_volume_eV": -6.06, "hydrostatic_bulk_modulus_GPa": 61.0}, "structure": {"cell": {"a": 7.713, "b": 5.661, "c": 10.004}, "sites": [["K", "4c", 0.1606, 0.25, 0.0853], ["Ba", "4c", 0.4902, 0.25, 0.8062], ["P", "4c", 0.2362, 0.25, 0.4178], ["O", "4c", 0.0354, 0.25, 0.4152], ["O", "4c", 0.3016, 0.25, 0.5645], ["O", "8d", 0.1966, 0.5261, 0.8467]], "relaxed_in": "r²SCAN", "starting_structure": "a measured one from the Crystallography Open Database"}, "ground_state": {"method": "r²SCAN", "program": "dft", "energy_above_hull_meV_per_atom": 0, "band_gap_eV": 5.91, "magnetic_order": "none"}, "notes_on_the_results": {"notes": ["With 2% less and more volume (steps of 0.02 in ln V), and the shape and atoms relaxed, the pressure changes by +1.29 and −1.15 GPa, which is a bulk modulus of 61.0 GPa. Each 1% of volume changes a by 0.38%, b by 0.30% and c by 0.32%.", "The r²SCAN gap changes by +122 meV when squeezed and by −124 meV when stretched, so dE/d ln V is −6.15 eV and dE/dP is 100.9 meV per GPa.", "The least direct gap changes by +120 meV when squeezed and by −122 meV when stretched, so its dE/d ln V is −6.06 eV and its dE/dP is 99.4 meV per GPa."]}, "run_times": {"this_property": ["r²SCAN relaxation in a fixed cell, 6 runs (28 atoms, 90 k-points): from 15 s (2 steps) to 32 s (6 steps) on 16 vCPUs (AMD EPYC), summing to 2.1 min.", "r²SCAN single point with band energies, 3 runs (28 atoms, 24 k-points, bands at 52 k-points): 11 to 19 s each on 16 vCPUs (AMD EPYC), summing to 44 s.", "Together these used 45 vCPU-minutes."]}}